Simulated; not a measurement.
{"fragment": "H", "formula": "H", "covered_by": "Si*, 9 in the cell, or 7.2 a nm²", "face": "tetragonal WSi₂(112)", "about": "Part of a network of reactions for the thermal atomic layer deposition of WSi2 on itself. The slab was cut from the crystal at rev-vdW-DF2's lattice (a = 3.226, c = 7.858 Å), and is 8.4 Å thick, with its lowest 57% of atoms held and Si outermost. In rev-vdW-DF2 it had the lowest surface energy of 19 endings of 9 low-index faces that aren't polar, each in its smallest cell, at chemical potentials midway between those of the film's equilibria with its two neighbouring solids. In rev-vdW-DF2's tests of this slab with Cl, CO and an adatom, a finer k-mesh than the energies' moved an energy of adsorption by up to 0.005 eV (0.3%), a wider cell (where the site was the same) by 0.04 eV (2.4%), and more held layers by 0.09 eV (5.5%), where the percentages are of those energies' mean size. Its outer atoms shift off their symmetric places, in patterns that lie within 0.02 eV a cell of one another. The film is taken to be this form of the crystal, though it may grow in another, or be amorphous.", "method": "Plane-wave PAW DFT in our DFT code. rev-vdW-DF2 made the structures and vibrations, from starts that learned potentials proposed, and r²SCAN+rVV10, optB88-vdW and RPBE are single points on those structures. optB88-vdW is close kin to rev-vdW-DF2, so their agreement shows little. RPBE has no dispersion, so it binds large fragments too weakly, to the slab and to each other. A star marks what is adsorbed. Energies are electronic, with no zero-point energy unless they say so. PET-MAD ran with D3 dispersion. The slab is W24Si60, with its lowest 48 atoms held, in a cell of 1.24 nm² by 25 Å, with a dipole correction. Its k-mesh is 2×2 shifted for structures and 3×3 for energies, which are extrapolated from a Gaussian smearing of 0.2 eV. Each energy had a search for lower electronic states. rev-vdW-DF2's also tested for a magnet, and the other methods have spin only where it found one. In a bond or a structure the slab's atoms are marked (s) and the layer's (l), and z is from the slab's highest atom under the layer alone. Atoms count as bonded within 1.22 times the sum of their covalent radii plus 0.1 Å, and hollows of different stacking aren't told apart. Wavenumbers are with the slab held still, so by the reduced mass the stretch of a bond to one of its atoms is too low, by up to about half where that atom is much the lighter. The layer is held still too, so the stretch of a heavy atom's bond to one of its light atoms can be several times too low. The layer serves as the surface. Its atoms stay near their places in the lowest arrangement found in which all touch the slab, and none of the slab's moves by over about 1.8 Å. Each energy is taken against that layer alone. Whatever the equation names is added to the whole layer. Whether such a layer would form, or last at a process's temperature, isn't tested here.", "the_layer_alone_in_rev-vdW-DF2": {"copies_by_their_bonds": {"Si to 2 Si and 1 W": 3, "Si to 5 Si and 1 W": 2, "Si to 3 Si and 1 W": 1, "Si to 5 Si": 1, "Si to 4 Si and 1 W": 1, "Si to 4 Si and 2 W": 1}, "contacts_of_bonding_length_between_copies": {"Si–Si": 4}, "it_rebuilds_the_face": "It moves atoms of the slab by up to about 1.4 Å."}, "known_errors": ["Against 9 binding energies of H, O and small molecules on Ru, Rh and Ir, derived from measurements, the mean absolute error was 0.33 eV (29% of the mean size) in rev-vdW-DF2, 0.49 (43%) in r²SCAN+rVV10, 0.33 (29%) in optB88-vdW and 0.29 (25%) in RPBE. In rev-vdW-DF2, all of them were too strong. RPBE's error is mostly that of NH₃ and two alkanes, which it binds too weakly or not at all. In rev-vdW-DF2, 7 differences between them of over 0.2 eV (0.61 on average) were 25% off, and 100% had the right sign. So rev-vdW-DF2 missed our pass mark (0.2 eV and 25%, with differences under 50% off and 85% right in sign). Trends between faces are barely tested. No measured case had a halogen, a precursor or a large ligand, or was on Mo or a compound.", "That check is of clean faces. Among spectators only two values were checked, water's binding among O on Ru and CO's barrier to burning among O on Rh (with 0.44 of a layer, against the measured 0.5), and the mean absolute error was 0.18 eV (20% of the mean size) in rev-vdW-DF2, 0.33 (37%) in r²SCAN+rVV10, 0.18 (21%) in optB88-vdW and 0.27 (30%) in RPBE. These are too few for a pass.", "A lower arrangement may exist. A fragment that is no step's reactant has seldom had such a start.", "Of 161 random states and tops on covered faces, a search twice as long from another seed found one lower by over 0.1 eV for 29 (18%), by 1.12 eV at most, and only a higher one for 25. It found one for 1 of the 2 that had none.", "In 14 random cases with no spin in the narrower cells, VASP's r²SCAN+rVV10 gave the saddles' heights over their two ends within 0.008 eV of this program's on average (1.0% of their mean size), and 0.04 eV at worst."], "search": "The learned potential PET-MAD relaxed 32 starts. Another learned potential relaxed the lowest again, with more starts. DFT relaxed 5 of the proposed structures.", "reaction": "0.5 H2(g) → H*", "its_energy_eV": {"covered": {"rev-vdW-DF2": -0.4, "r²SCAN+rVV10": -0.58, "optB88-vdW": -0.39, "RPBE": -0.31, "range": "0.27 eV, 64% of their mean size (0.19 eV without RPBE)", "signs": "agree"}, "clean": {"rev-vdW-DF2": -0.57, "r²SCAN+rVV10": -0.68, "optB88-vdW": -0.58, "RPBE": -0.52}}, "rise_from_the_clean_face_eV": {"rev-vdW-DF2": 0.17, "r²SCAN+rVV10": 0.11, "optB88-vdW": 0.19, "RPBE": 0.21, "range": "0.10 eV, 59% of their mean size (0.08 eV without RPBE)", "signs": "agree"}, "in_rev-vdW-DF2": {"bonded": "H to 1 Si", "bonded_on_the_clean_face": "H to 1 Si", "bonds_to_the_slab_Å": {"H1–Si(l)": [1.5]}, "bader_charge_e": -0.61, "work_function_eV": {"the_layer_alone": 4.67, "with_it": 4.52}, "wavenumbers_cm-1": "484 571 2063", "structure_Å": "H1 0.00 0.00 1.51; Si(l) -0.72 -0.21 0.21"}, "doubts": ["Some of these results are doubtful; see the notes after them."], "notes_on_the_results": {"doubts": ["H* moves an atom of the slab or the layer by 0.81 Å, so it doesn't simply lie on the face as that was cut.", "In rev-vdW-DF2 1 of 5 starts of H* didn't stay as they were. The lowest of those moved an atom of the surface by 1.6 Å, 0.01 eV below the given state, which may be short-lived."]}, "run_times": ["a search for a fragment's layers with the learned potential PET-MAD (113 atoms): 3,032 s on 16 vCPUs (AMD EPYC).", "anneals by molecular dynamics, and relaxations with a learned potential, and not DFT (93 atoms): 96 s on one shared H100.", "relaxations with a learned potential, and not DFT, 2 runs (93 to 94 atoms): 1 to 6 s each on one shared H100.", "rev-vdW-DF2 relaxation of a slab in our DFT code, 10 runs (93 to 94 atoms): 65 to 187 s each on 16 vCPUs (AMD EPYC, Intel Xeon).", "rev-vdW-DF2 single point on a slab in our DFT code, with a search for lower electronic states, 3 runs (93 to 94 atoms): 19 to 687 s each on 16 vCPUs (AMD EPYC, Intel Xeon).", "a search for a fragment's poses with the learned potential PET-MAD (94 atoms): 88 s on 16 vCPUs (AMD EPYC).", "r²SCAN+rVV10 single point on a slab in our DFT code, with a search for lower electronic states, 2 runs (93 to 94 atoms): 117 to 322 s each on 16 vCPUs (AMD EPYC, Intel Xeon).", "optB88-vdW single point on a slab in our DFT code, with a search for lower electronic states, 2 runs (93 to 94 atoms): 47 to 56 s each on 16 vCPUs (AMD EPYC).", "RPBE single point on a slab in our DFT code, with a search for lower electronic states, 2 runs (93 to 94 atoms): 27 to 31 s each on 16 vCPUs (AMD EPYC).", "rev-vdW-DF2 force constants of an adsorbate by finite differences in our DFT code (94 atoms): 131 s on 16 vCPUs (Intel Xeon)."]}